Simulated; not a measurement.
{"material": "amorphous SiO₂/largely crystalline HfO₂ with an oxide layer of 50% Ba and 50% La", "family": "dipole layers between amorphous silica and largely crystalline hafnia", "design": {"dopant": "Ba", "codopant": "La", "share": 50}, "added_cations_1e14_per_cm2": {"Ba": 3.63, "La": 3.63}, "method": "Learned potentials made this structure. NEP89 quenched the two films, and PET-MAD relaxed them, and then, with every mass set to 25 u, melted the middle of the stack at 5000 K, held it at 3200 K for 4.5 ps, cooled it to 1400 K in 9 ps and then to 100 K, and relaxed it. r²SCAN at 500 eV (PAW, Γ point, dipole correction) then relaxed it for up to 12 steps, towards 0.12 eV/Å. Atoms tagged 0 stayed where the potentials put them, and those tagged 2 moved as one body. The undoped stacks' and crystalline oxides' values were calculated beforehand in the DFT code, with the same PAW files. A threshold shift is the vacuum step of a blank, which is the same stack with a layer of HfO₂, less this stack's.", "check_against_measurements": "This method missed its check: for six elements, differences between mean shifts were 0.32 V off, where 0.25 was allowed and predicting no change gives 0.44. That supports a large change's direction, and not its size. The other quantities are unchecked. No measured shift was compared for Ba.", "limits": "There is no silicon channel, gate metal or fixed charge, and the layer was put at the interface by hand. The potentials have no explicit long-range electrostatics. PET-MAD's energies favour large dipoles more than r²SCAN's do, so it probably exaggerates differences between layers. The slab's free faces can set its gap. The melt's height is fixed by an assumed volume for each oxide, which the added thickness mostly repeats.", "note": "This is one small glass. Its step scatters from glass to glass by 0.6 to 1.2 V, depending on the layer, so only the mean of many is a prediction. A state's shares are as the DFT code divides it among the atoms, and another division would give other shares.", "zero_of_the_shifts": "The blank only adds HfO₂ to HfO₂, which should shift nothing, yet its vacuum step lies 0.26 ± 0.05 V from that of the stack with no layer, for an unknown cause. So the zero of these shifts is unsure by about that much, and those from the blank were mostly more negative than the measured ones.", "threshold_shift_of_all_cells_V": {"mean": -1.017, "standard_error": 0.071, "cells": 128, "mean_from_the_stack_with_no_layer": -0.752}, "r2SCAN": {"vacuum_step_hafnia_less_silica_eV": 0.128, "slab_gap_eV": 3.876, "highest_filled_state_shares": {"O": 0.91, "Si": 0.0, "Hf": 0.02, "Ba": 0.04, "La": 0.03}, "lowest_empty_state_shares": {"O": 0.72, "Si": 0.22, "Hf": 0.01, "Ba": 0.04, "La": 0.01}, "threshold_shift_V": -2.513, "largest_force_left_eV_per_angstrom": 0.113, "dopants": {"Ba": {"effective_coordination_number": 5.0, "oxygen_bond_angstrom": 2.68, "share_of_its_oxygens_on_Si": 0.7, "share_of_its_oxygens_on_Hf": 0.25}, "La": {"effective_coordination_number": 5.53, "oxygen_bond_angstrom": 2.412, "share_of_its_oxygens_on_Si": 0.33, "share_of_its_oxygens_on_Hf": 0.67}}, "Si_O_Si_bridges": 43, "oxygens_on_one_Si": 10, "O_O_bonds": 0}, "structure_from_the_learned_potentials": {"cell_angstrom": [10.5, 10.5, 30.0], "elements": "O Si Si Si O O O Si O O O Si Si O Si O Si Si Si O Si O O Si O O O Si Si O O O O O Si O O Si O O Si O O O O Si O O Si O O O O Si O Si O O O Si Si O O Si O O O O O O O O Hf O O Hf O O O O Hf O O Hf Hf O Hf O O O Hf O Hf O O O O O Hf O Hf O O O Hf O O Hf O O Hf Hf O O Hf O O O O Hf Hf O O O O Hf O Hf O O Hf O O O Hf O O O Hf O Hf O O Hf Ba O Ba La La O O O O La Ba Ba La O O O O O", "tags": "111000111110010001101110010110011100010110000011001010110000011100100001212122111212211222111112212121112212111121222211221111222212112222221121111111111111111111", "positions_angstrom": [[2.57, 3.185, 14.235], [4.446, 2.258, 10.972], [6.712, 6.992, 9.311], [1.159, 3.825, 6.155], [6.919, 7.622, 6.17], [6.469, 1.469, 6.392], [9.981, 4.428, 10.161], [8.373, 4.431, 10.583], [9.77, 9.486, 12.493], [7.868, 0.692, 11.347], [4.375, 9.56, 11.341], [8.874, 3.632, 6.48], [10.361, 4.846, 8.655], [4.634, 2.607, 12.539], [3.841, 4.795, 5.959], [1.033, 4.197, 7.741], [7.846, 0.888, 7.069], [7.32, 1.493, 10.015], [3.341, 10.217, 10.324], [4.77, 3.497, 5.56], [5.393, 4.976, 15.758], [10.269, 0.807, 10.517], [9.101, 9.889, 15.113], [8.081, 8.376, 7.054], [1.217, 0.791, 8.391], [8.091, 4.56, 12.115], [1.856, 8.238, 7.572], [5.261, 7.997, 14.801], [0.664, 10.361, 9.582], [8.982, 2.022, 6.774], [10.392, 9.069, 9.024], [6.333, 8.71, 15.739], [6.055, 7.596, 10.673], [1.022, 1.822, 16.946], [2.26, 1.358, 7.289], [3.602, 4.779, 7.558], [3.718, 9.927, 8.782], [9.397, 0.45, 11.823], [2.317, 4.683, 5.366], [7.834, 3.008, 9.961], [4.033, 2.612, 14.167], [7.567, 8.204, 8.614], [1.594, 2.268, 6.14], [10.159, 4.002, 5.529], [4.715, 6.122, 5.637], [6.066, 3.047, 6.443], [3.829, 6.996, 11.908], [5.721, 1.525, 10.299], [0.318, 7.854, 8.048], [0.245, 6.421, 8.821], [1.826, 9.669, 10.517], [8.157, 9.908, 6.513], [1.188, 10.039, 14.305], [4.162, 3.597, 8.5], [9.752, 1.24, 13.219], [4.945, 8.109, 11.774], [7.372, 3.883, 5.918], [3.384, 2.216, 8.101], [7.768, 0.681, 8.655], [3.17, 9.232, 7.406], [5.41, 7.195, 6.647], [4.197, 3.678, 10.138], [7.533, 5.673, 9.798], [10.148, 10.274, 13.999], [5.585, 6.609, 8.162], [2.811, 0.039, 6.512], [3.205, 1.279, 10.722], [9.612, 7.793, 6.927], [8.996, 4.578, 7.803], [4.389, 8.449, 6.715], [5.712, 3.369, 8.015], [5.695, 8.339, 13.212], [4.253, 0.054, 24.205], [1.885, 6.926, 18.989], [5.725, 0.055, 22.82], [3.254, 0.131, 20.439], [2.96, 8.811, 24.577], [8.246, 7.053, 22.626], [7.249, 10.367, 19.049], [7.118, 8.752, 21.039], [0.589, 1.766, 18.924], [8.249, 3.554, 22.627], [9.643, 1.856, 20.587], [4.253, 3.554, 24.208], [6.837, 5.307, 23.112], [4.697, 10.465, 18.865], [0.538, 5.349, 19.111], [5.72, 7.055, 22.818], [0.154, 1.804, 24.628], [0.154, 8.805, 24.631], [6.067, 1.524, 19.088], [7.118, 5.364, 20.963], [8.405, 3.518, 20.5], [7.078, 1.705, 20.928], [1.75, 5.352, 21.004], [3.0, 0.055, 22.619], [5.401, 8.803, 24.633], [1.89, 8.859, 20.833], [9.505, 3.554, 24.208], [4.48, 7.423, 18.85], [1.587, 5.309, 23.106], [1.889, 1.744, 20.949], [9.951, 10.492, 18.86], [1.685, 3.583, 19.066], [1.59, 1.806, 23.105], [0.469, 7.057, 22.815], [1.117, 8.73, 17.123], [6.84, 1.804, 23.113], [4.182, 5.23, 20.43], [0.552, 5.26, 17.131], [5.822, 8.837, 19.459], [8.49, 7.069, 20.487], [5.725, 3.555, 22.821], [7.206, 7.345, 18.885], [1.589, 8.807, 23.104], [0.474, 0.056, 22.814], [0.152, 5.306, 24.631], [5.398, 5.306, 24.634], [9.668, 8.787, 20.747], [2.986, 3.595, 20.574], [9.503, 7.055, 24.208], [8.251, 0.048, 22.627], [4.394, 8.886, 20.899], [4.336, 2.143, 20.063], [1.214, 6.046, 14.638], [8.644, 0.031, 20.522], [2.998, 3.557, 22.624], [9.508, 0.052, 24.207], [8.212, 5.307, 24.581], [8.214, 1.807, 24.583], [0.646, 8.82, 19.133], [2.958, 5.31, 24.577], [6.951, 3.443, 19.053], [6.699, 1.788, 17.138], [6.839, 8.805, 23.111], [2.994, 7.064, 22.622], [0.473, 3.557, 22.815], [2.962, 1.807, 24.576], [4.25, 7.056, 24.206], [5.402, 1.804, 24.634], [3.223, 7.098, 20.497], [2.002, 0.133, 18.876], [8.212, 8.804, 24.584], [8.01, 3.265, 17.097], [6.878, 0.676, 14.753], [4.242, 5.132, 16.847], [1.553, 7.645, 12.82], [5.771, 5.472, 18.844], [2.388, 0.089, 16.261], [4.263, 1.206, 14.878], [3.709, 8.311, 15.125], [8.92, 2.994, 15.461], [5.195, 3.724, 14.713], [2.344, 6.76, 16.49], [8.7, 7.843, 16.577], [5.716, 5.138, 12.378], [0.591, 3.808, 15.274], [9.855, 7.153, 18.871], [5.489, 6.314, 14.801], [9.556, 5.205, 20.498], [6.835, 4.872, 16.551], [9.492, 3.346, 18.526]]}, "structure_after_r2SCAN": {"cell_angstrom": [10.5, 10.5, 30.0], "elements": "O Si Si Si O O O Si O O O Si Si O Si O Si Si Si O Si O O Si O O O Si Si O O O O O Si O O Si O O Si O O O O Si O O Si O O O O Si O Si O O O Si Si O O Si O O O O O O O O Hf O O Hf O O O O Hf O O Hf Hf O Hf O O O Hf O Hf O O O O O Hf O Hf O O O Hf O O Hf O O Hf Hf O O Hf O O O O Hf Hf O O O O Hf O Hf O O Hf O O O Hf O O O Hf O Hf O O Hf Ba O Ba La La O O O O La Ba Ba La O O O O O", "tags": "111000111110010001101110010110011100010110000011001010110000011100100001212122111212211222111112212121112212111121222211221111222212112222221121111111111111111111", "positions_angstrom": [[2.527, 3.088, 14.122], [4.433, 2.231, 10.946], [6.72, 6.985, 9.308], [1.159, 3.825, 6.155], [6.919, 7.622, 6.17], [6.469, 1.469, 6.392], [9.975, 4.402, 10.148], [8.368, 4.435, 10.576], [9.738, 9.404, 12.397], [7.839, 0.654, 11.318], [4.372, 9.537, 11.33], [8.874, 3.632, 6.48], [10.361, 4.846, 8.655], [4.64, 2.545, 12.506], [3.841, 4.795, 5.959], [1.033, 4.197, 7.741], [7.846, 0.888, 7.069], [7.305, 1.484, 10.012], [3.333, 10.198, 10.327], [4.77, 3.497, 5.56], [5.308, 4.913, 15.695], [10.256, 0.803, 10.519], [9.03, 9.674, 15.011], [8.081, 8.376, 7.054], [1.217, 0.791, 8.391], [8.088, 4.609, 12.101], [1.856, 8.238, 7.572], [5.173, 7.921, 14.767], [0.659, 10.363, 9.589], [8.982, 2.022, 6.774], [10.392, 9.069, 9.024], [6.23, 8.593, 15.748], [6.076, 7.59, 10.665], [0.952, 1.767, 16.856], [2.26, 1.358, 7.289], [3.602, 4.779, 7.558], [3.718, 9.927, 8.782], [9.361, 0.39, 11.801], [2.317, 4.683, 5.366], [7.816, 3.002, 9.984], [3.997, 2.53, 14.115], [7.567, 8.204, 8.614], [1.594, 2.268, 6.14], [10.159, 4.002, 5.529], [4.715, 6.122, 5.637], [6.066, 3.047, 6.443], [3.832, 6.953, 11.824], [5.698, 1.508, 10.246], [0.318, 7.854, 8.048], [0.245, 6.421, 8.821], [1.819, 9.654, 10.509], [8.157, 9.908, 6.513], [1.134, 9.938, 14.246], [4.162, 3.597, 8.5], [9.69, 1.129, 13.224], [4.94, 8.076, 11.75], [7.372, 3.883, 5.918], [3.384, 2.216, 8.101], [7.768, 0.681, 8.655], [3.17, 9.232, 7.406], [5.41, 7.195, 6.647], [4.184, 3.668, 10.133], [7.546, 5.664, 9.757], [10.091, 10.136, 13.943], [5.585, 6.609, 8.162], [2.811, 0.039, 6.512], [3.186, 1.261, 10.702], [9.612, 7.793, 6.927], [8.996, 4.578, 7.803], [4.389, 8.449, 6.715], [5.712, 3.369, 8.015], [5.661, 8.291, 13.198], [4.135, 0.016, 24.095], [1.764, 6.884, 18.902], [5.608, 0.017, 22.71], [3.145, 0.092, 20.328], [2.843, 8.773, 24.467], [8.128, 7.015, 22.516], [7.128, 10.339, 18.942], [6.998, 8.712, 20.918], [0.479, 1.728, 18.847], [8.131, 3.516, 22.517], [9.533, 1.817, 20.51], [4.136, 3.516, 24.098], [6.72, 5.269, 23.001], [4.575, 10.429, 18.731], [0.425, 5.307, 19.039], [5.603, 7.017, 22.708], [0.036, 1.766, 24.518], [0.036, 8.767, 24.52], [5.948, 1.489, 18.981], [7.002, 5.33, 20.846], [8.296, 3.467, 20.404], [6.957, 1.666, 20.816], [1.629, 5.303, 20.892], [2.882, 0.017, 22.509], [5.283, 8.765, 24.523], [1.778, 8.824, 20.726], [9.388, 3.516, 24.098], [4.354, 7.378, 18.736], [1.469, 5.271, 22.996], [1.773, 1.705, 20.829], [9.836, 10.466, 18.771], [1.581, 3.548, 18.957], [1.473, 1.768, 22.994], [0.352, 7.019, 22.705], [1.006, 8.671, 17.032], [6.723, 1.766, 23.003], [4.064, 5.199, 20.333], [0.407, 5.239, 17.043], [5.709, 8.798, 19.326], [8.365, 7.032, 20.384], [5.608, 3.517, 22.711], [7.099, 7.298, 18.768], [1.472, 8.769, 22.993], [0.357, 0.018, 22.704], [0.034, 5.268, 24.52], [5.281, 5.268, 24.524], [9.55, 8.752, 20.639], [2.879, 3.556, 20.468], [9.385, 7.017, 24.097], [8.134, 0.01, 22.517], [4.289, 8.855, 20.775], [4.217, 2.101, 19.952], [1.193, 5.958, 14.574], [8.523, -0.006, 20.419], [2.88, 3.519, 22.514], [9.39, 0.014, 24.097], [8.094, 5.269, 24.471], [8.097, 1.769, 24.472], [0.521, 8.784, 19.044], [2.84, 5.272, 24.467], [6.855, 3.398, 18.945], [6.595, 1.752, 17.028], [6.721, 8.767, 23.001], [2.876, 7.026, 22.511], [0.355, 3.519, 22.705], [2.844, 1.769, 24.466], [4.132, 7.018, 24.096], [5.284, 1.766, 24.523], [3.116, 7.066, 20.392], [1.889, 0.082, 18.771], [8.094, 8.766, 24.474], [7.912, 3.218, 17.006], [6.838, 0.533, 14.754], [4.153, 5.039, 16.779], [1.574, 7.612, 12.838], [5.67, 5.428, 18.766], [2.326, 0.027, 16.228], [4.225, 1.126, 14.824], [3.614, 8.235, 15.036], [8.84, 2.938, 15.384], [5.135, 3.658, 14.659], [2.255, 6.706, 16.453], [8.649, 7.616, 16.469], [5.674, 5.088, 12.356], [0.556, 3.711, 15.239], [9.743, 7.105, 18.786], [5.364, 6.24, 14.725], [9.435, 5.154, 20.393], [6.766, 4.848, 16.456], [9.392, 3.266, 18.429]]}, "run_times": ["melt and quench of 2 cells with the learned potential PET-MAD, 64 runs (162 atoms): 1,986 to 5,332 s each on 4 vCPUs (AMD EPYC, Intel Xeon).", "r²SCAN relaxation, 128 runs (162 atoms): 138 to 1,000 s each on 16 vCPUs (AMD EPYC, Intel Xeon).", "HSE06 single point, 4 runs (162 atoms): 457 to 751 s each on 16 vCPUs (AMD EPYC)."]}